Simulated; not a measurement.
{"series": "Guests making the same hops into vacancies of amorphous Ta₃₆Si₁₄N₅₀, in which only the guest changes", "guest": "In", "host": "amorphous Ta₃₆Si₁₄N₅₀", "what": "One In atom on a site of Ta, hopping into a vacancy of that site's element beside it. A real glass needn't diffuse by vacancies, which can close up, above all when it's warm.", "method": "Plane-wave PAW DFT in our DFT code, in neutral cells at the host's own lattice, with a Gaussian smearing of 0.1 eV and no vibrational terms. r²SCAN relaxed the atoms to about 0.025 eV/Å, and ran climbing-image elastic bands to 0.06, at the one k-point (¼, ¼, ¼) and without the program's default test that a top has only one unstable direction. Its energies are single points with a search for lower electronic states, on a shifted 2×2×2 mesh, with a smooth cutoff centred on 510 eV, and are extrapolated to no smearing. PBEsol and RPBE have the same structures, scaled to the host's volume in that functional, with no relaxation or search of their own, so a very low barrier can come out negative. They start from r²SCAN's state, or for a foreign guest from V to Ni afresh, with a moment on it.", "search": "The learned potential PET-MAD-S 1.6 tried 24 random vacancies, each with up to three of its nearest like atoms. 20 stayed open at both ends of a hop with a barrier, and each took its easiest such hop. r²SCAN ran 12 of them for the host's own atom, and these are among those that it confirmed. So they aren't a fair sample of all its sites, and probably favour that atom over a guest. A guest starts from that atom's band. The potential also relaxed three bowed paths for it, and r²SCAN ran the lowest that went another way, if that was about as low. Other neighbours' hops, and the vacancy's way back round the guest, weren't tried.", "definitions": "The substitution energy is that of exchanging a host atom for the guest, with both elements as reservoirs. It and the binding count from any lower state to which the host relaxed once its atom was put back (host_settled_by_eV). A vacancy's formation energy is against its own element too. The binding is positive where the guest makes the vacancy cheaper to form. The barrier is the path's top over its start. The activation over the host's own atom is the guest's barrier, less that atom's on the same hop and less the binding. An element's reference is its crystal, relaxed in each functional: body-centred tetragonal In; body-centred cubic Ta. A rate is (kT/h) exp(−barrier/kT), with that prefactor assumed, for a guest that is already at the start. It ignores the hop back, and so is no rate of diffusion. Neighbours lie within 0.45 Å of the sum of the two covalent radii. Charges and volumes are Bader's, and are null where the program warned of unstable basins at or beside the guest, and for Be, whose charges proved erratic. Moments are Hirshfeld's, and in a host that is otherwise no magnet a small one on the cell alone may be an artefact. atoms_near lists those within 3.6 Å of the guest, by their x, y and z from it in Å. band is at the one k-point, and gives each image's distance of the guest from its start in Å, and its energy in eV. Of the other bands, an unfinished one was usually stopped as too high, so its top is no saddle, and one to no well ends under 0.05 eV below its top. band's_warnings are the program's own codes. estimated_change_at_a_relaxed_volume_eV comes from the pressures and the bulk modulus, and isn't included in any value.", "lab_check": "This sort of host hasn't been checked. In metallic glasses, changes between guests in the main method's mean activation over the host's own atom missed those in measured activation energies of diffusion by 105% of their size.", "known_errors": "Sites differ, and one guest's barriers in one host scatter by a median 60% of their mean. A missed path leaves a barrier too high. Twice as many bowed paths from another seed moved 48 barriers by a mean of 0.000 eV (0.0% of their mean size). Going from the one k-point to the mesh moved 1309 barriers of voids and vacancies by a mean of 0.05 eV (5% of their mean size), and a 3×3×3 mesh then moved 16 voids' barriers by a mean of 0.02 eV (1% of their mean size). VASP's r²SCAN, on the same structures, differed from 23 barriers by a mean of 0.005 eV (0.5% of their mean size). The test of a top's order left 13 voids' barriers unchanged, 12 of them in metallic glasses. Three more, in trial cells of nitrides, gave no comparison, as the repeat found a lower start. No larger cell was tried.", "the_host": {"cells": "3 periodic cells with no surface, chosen from four or five for a low energy and no strong Bragg peak, though so small a cell can be partly ordered or demixed. Learned potentials quenched them from the melt (NEP89, under 1 GPa, at about 500 K/ps; PET-MAD-S 1.6 at about 200 K/ps), with springs to keep hot anions from pairing. The learned PET-MAD-S 1.6 annealed each briefly and kept whichever of 320 or more local disturbances, swaps of unlike atoms among them, lowered it, and r²SCAN relaxed it to about zero stress. Such a glass can still settle further, and a deposited film can be more porous, less pure or crystalline.", "atoms_in_a_cell": {"N": 56, "Si": 16, "Ta": 40}, "in_r²SCAN_without_spin": {"density_g_cm3": 10.23, "one_cell's_rough_bulk_modulus_GPa": 190, "states_at_the_Fermi_level_per_eV_and_atom": 0.2}}, "over_the_hops": {"on_Ta_sites": {"substitution_energy_eV": {"count": 1, "mean": {"r²SCAN": 2.47, "PBEsol": 2.71, "RPBE": 2.6}, "methods'_agreement_beyond_0.05_eV": {"on_each_member's_sign": {"agree": 1, "disagree": 0}}}, "binding_to_the_vacancy_eV": null, "barrier_eV": {"count": 1, "mean": {"r²SCAN": 0.6, "PBEsol": 0.64, "RPBE": 0.72}, "methods'_agreement_beyond_0.05_eV": {"on_each_member's_sign": {"agree": 1, "disagree": 0}}}, "activation_over_the_host's_own_atom_eV": null}}, "hops": [{"hop": 1, "cell": 2, "between_sites_of": "Ta", "no_binding": "The guest's places with and without the vacancy are 1.3 Å apart, so the difference between two sites might count as binding.", "doubts": ["Some of these results are doubtful; see the notes after them."], "barrier_eV": {"r²SCAN": 0.6, "PBEsol": 0.64, "RPBE": 0.72}, "end_over_start_eV": {"r²SCAN": 0.45, "PBEsol": 0.58, "RPBE": 0.54}, "substitution_energy_eV": {"r²SCAN": 2.47, "PBEsol": 2.71, "RPBE": 2.6}, "barrier_of_the_host's_own_atom_eV": {"r²SCAN": 1.01, "PBEsol": 0.99, "RPBE": 1.01}, "vacancy's_formation_energy_with_no_guest_eV": {"r²SCAN": 2.25, "PBEsol": 2.56, "RPBE": 1.8}, "log10_of_the_hop's_rate_per_s": {"100 °C": {"r²SCAN": 4.8, "PBEsol": 4.2, "RPBE": 3.1, "spread": 1.7}, "400 °C": {"r²SCAN": 8.7, "PBEsol": 8.3, "RPBE": 7.7, "spread": 1.0}}, "in_r²SCAN": {"with_no_vacancy": {"distance_from_the_site_Å": 0.2, "neighbours": {"N": {"count": 5, "shortest_Å": 2.21, "mean_Å": 2.33}, "Ta": {"count": 8, "shortest_Å": 2.78, "mean_Å": 3.12}}, "charge_e": 1.01, "volume_Å³": 14.0, "moment_μB": 0.0}, "at_the_start": {"neighbours": {"N": {"count": 3, "shortest_Å": 2.21, "mean_Å": 2.33}, "Si": {"count": 1, "shortest_Å": 2.92, "mean_Å": 2.92}, "Ta": {"count": 3, "shortest_Å": 2.97, "mean_Å": 3.14}}, "charge_e": 0.97, "volume_Å³": 18.4, "moment_μB": 0.0, "atoms_near": "N -1.47 1.28 1.04; N -1.16 -0.99 -1.77; N -0.58 -2.18 0.98; Si 0.74 -2.82 0.05; N 1.80 0.88 2.17; N 2.19 -1.94 0.48; Ta 2.07 2.13 0.06; Ta 3.00 -0.25 0.95; N -0.69 1.78 -2.57; N 0.34 3.18 0.26; Ta -3.18 0.79 0.17; Si -1.36 3.01 0.52; N 1.36 -0.46 -3.12; N 0.66 -3.08 -1.63"}, "at_the_top": {"neighbours": {"N": {"count": 5, "shortest_Å": 2.13, "mean_Å": 2.22}, "Si": {"count": 2, "shortest_Å": 2.87, "mean_Å": 2.87}, "Ta": {"count": 5, "shortest_Å": 3.16, "mean_Å": 3.37}}, "charge_e": 1.66, "volume_Å³": 14.4, "moment_μB": 0.0, "atoms_near": "N -1.37 1.59 -0.34; N -0.75 -2.01 -0.29; N -0.46 0.40 2.16; N 1.77 1.22 0.72; N 1.74 -1.30 -0.82; Si 0.95 1.35 2.35; Si 0.60 -2.51 -1.27; Ta -2.45 0.82 1.82; Ta 3.14 -0.05 -0.50; N -1.19 -0.72 -3.12; N -2.48 -1.27 1.99; Ta -3.09 1.07 -1.17; Ta 2.12 2.49 -1.28; Ta -2.94 -1.97 0.07"}, "moving_most_across_the_top": "N, 2.3 Å from the guest", "at_the_end": {"neighbours": {"N": {"count": 5, "shortest_Å": 2.12, "mean_Å": 2.2}, "Si": {"count": 2, "shortest_Å": 2.83, "mean_Å": 2.84}, "Ta": {"count": 5, "shortest_Å": 3.11, "mean_Å": 3.36}}, "charge_e": 1.68, "volume_Å³": 13.9, "moment_μB": 0.0}, "jump_Å": 1.37, "neighbours_left_behind": 1, "other_atoms_that_moved_over_1_Å": ["N 1.0"], "band": [[0.0, 0.0], [0.1, 0.03], [0.5, 0.15], [0.7, 0.27], [1.1, 0.49], [1.3, 0.61], [1.4, 0.64], [1.4, 0.54], [1.4, 0.48]], "moved_with_spin": false, "rise_in_the_cell's_pressure_from_start_to_top_GPa": -0.13, "estimated_change_at_a_relaxed_volume_eV": {"barrier": 0.0}}, "notes_on_the_results": {"doubts": ["The motion across the top is chiefly that of other atoms, so the barrier of the hopping atom's own step may differ.", "At the start, a host atom lies over 1 Å from its place in the hop of the host's own atom."]}}], "run_times": ["r²SCAN relaxations and elastic bands in our DFT code, for a hop into a vacancy (111 atoms): 35 s on one H200.", "searches for lower electronic states, and single points in r²SCAN, PBEsol and RPBE, in our DFT code, 3 runs (111 to 112 atoms): 42 to 115 s each on one H200.", "a search for paths on the learned potential PET-MAD-S 1.6 (111 atoms): 494 s on 4 vCPUs (Intel Xeon).", "r²SCAN relaxations and elastic bands in our DFT code, for a hop into a vacancy (111 atoms): 675 s on 16 vCPUs (AMD EPYC 9R45).", "searches for lower electronic states, and single points in r²SCAN, PBEsol and RPBE, in our DFT code, 2 runs (111 to 112 atoms): 2,419 to 2,620 s each on 16 vCPUs (AMD EPYC, Intel Xeon).", "r²SCAN relaxations in our DFT code, of a guest on the host's site (112 atoms): 197 s on 8 vCPUs (AMD EPYC).", "r²SCAN relaxation of an element's crystal in our DFT code, 2 runs (1 atoms): 11 to 19 s each on 8 vCPUs (AMD EPYC).", "PBEsol relaxation of an element's crystal in our DFT code, 2 runs (1 atoms): 8 to 16 s each on 8 vCPUs (AMD EPYC).", "RPBE relaxation of an element's crystal in our DFT code, 2 runs (1 atoms): 9 to 20 s each on 8 vCPUs (AMD EPYC).", "searches for lower electronic states, and single points in r²SCAN, PBEsol and RPBE, in our DFT code (112 atoms): 43 s on one H100."]}